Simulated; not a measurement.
{"formula": "LaCuZn", "space_group": "P-62m", "property": "Bader charges", "method": {"name": "r²SCAN, with Bader's analysis of the density", "program": "our DFT code", "known_error": "In our tests on over 100 crystals, our DFT code's and VASP's mean charges of an element differed by 0.01 e in the median, and by about 0.3 e at most, in perchlorates, where our DFT code's match a calculation with all the electrons."}, "notes": ["Sites are numbered by element in the order of the structure's list, and are given only where an element's atoms differ by 0.05 e or more.", "A Bader charge is not an oxidation state: in a salt it's usually smaller, and in an alloy it also counts how the atoms share the space.", "Our own script averages the atoms' charges, and gives any maximum of the density on a bond between two like atoms of a non-metal or metalloid to those atoms.", "Electrons between the atoms, as in an electride, count as an atom's unless the density has a maximum there."], "values": {"mean_charges_e": {"La": 1.28, "Cu": -0.88, "Zn": -0.4}, "charges_of_unlike_sites_e": {"Cu1": -0.66, "Cu2": -0.98}, "mean_basin_volumes_Å3": {"La": 23.1, "Cu": 19.9, "Zn": 19.7}}, "structure": {"cell": {"a": 7.28, "c": 4.102}, "sites": [["La", "3f", 0.4189, 0, 0], ["Cu", "1a", 0, 0, 0], ["Cu", "2d", "1/3", "2/3", 0.5], ["Zn", "3g", 0.7761, 0, 0.5]], "relaxed_in": "r²SCAN", "starting_structure": "a calculated one from the Alexandria database"}, "ground_state": {"method": "r²SCAN", "program": "our DFT code", "energy_above_hull_meV_per_atom": 38, "magnetic_order": "none"}, "notes_on_the_results": {"notes": ["The remaining notes are on the crystal's structure and ground state.", "Another structure of this formula, one from Alexandria in space group Pnma, lies 31 meV per atom below the crystal."]}, "run_times": {"this_property": ["Our DFT code, r²SCAN single point with Bader charges (9 atoms, 588 k-points): 74 s on 4 vCPUs (Intel Xeon)."]}}